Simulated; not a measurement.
{"material": "Ta(110) on PtSi(011) (MnP structure)", "family": "metal films on ceramics with which they would react", "design": {"metal": "Ta(110)", "substrate": "PtSi(011)"}, "interface": "Ta(110) on PtSi(011) (MnP structure)", "metal_structure": "bcc", "model": "A clean film on a clean face, at 0 K. It is strained to a common cell with at least six of its atoms to a layer, and never to a smaller one or a multiple of that, even where the two lattices match, so it usually meets the face at many different sites. The work of adhesion is the work to part them, or twice the metal's surface energy if that is less. The contact angle follows from it by the Young–Dupré equation.", "method": "r²SCAN+rVV10 with PAW at 450 eV, in the DFT code. The learned potential PET-MAD searched for the face's reconstruction and the film's placing, and DFT relaxed the lowest that it found, with the ceramic's lower half held and the film's outer layers rigid. There is no dipole correction. Each material's crystal and surface energy, and an insulator's band edges, were calculated once beforehand, and aren't among this design's timed runs.", "check_against_measurements": {"summary": "This method failed its check. On 45 pairs that would react, changes in the work of adhesion were 1.3 J/m² from those of liquid drops, mostly read at second hand, where 0.45 was allowed and predicting none gives 0.94. Under half of the large changes had the right sign. The drops' works were divided by 0.78, for temperature. A real drop lies on the products of its reaction, while this film lies on the unreacted crystal. The angle was not scored, and the height and any barrier are unchecked.", "properties": {}}, "work_of_adhesion_J_per_m2": 3.74, "work_to_part_J_per_m2": 3.74, "work_to_part_before_sides_relax_J_per_m2": 4.28, "work_to_part_by_PET_MAD_J_per_m2": 3.2, "given_back_as_sides_relax_J_per_m2": {"film": 0.19, "ceramic": 0.35}, "contact_angle_degrees": 72, "metal_surface_energy_J_per_m2": 2.86, "ceramic_surface_energy_mean_of_both_faces_J_per_m2": 1.5, "first_layer_above_highest_ceramic_atom_angstrom": 1.82, "first_layer_to_nearest_ceramic_atom": {"Ta–Si": {"least_angstrom": 2.48, "mean_angstrom": 2.67, "film_atoms": 10, "film_atoms_near_the_least": 9, "near_means_within_angstrom": 0.35}, "Ta–Pt": {"least_angstrom": 2.82, "mean_angstrom": 2.96, "film_atoms": 10, "film_atoms_near_the_least": 10, "near_means_within_angstrom": 0.35}}, "in_the_top_angstrom_of_a_cell_of_the_bare_face": "2 Si and 2 Pt", "area_angstrom2": 77.8, "film_principal_strains": [0.05, -0.0356], "angle_as_laid_between_film_shortest_in_plane_bond_and_face_shortest_repeat_degrees": 0.0, "k_mesh": [5, 2, 1], "crystals": ["PtSi is indexed in Pnma, with a = 5.602 Å, b = 3.598 Å, c = 5.934 Å, as DFT relaxed it. It started from the Crystallography Open Database's entry 2106969, which PET-MAD relaxed first."], "structure_relaxed_by_PET_MAD": {"cell_angstrom": [[5.602, 0.0, 0.0], [0.0, 13.88, 0.0], [0.0, 0.0, 27.898]], "elements": ["Si", "Si", "Si", "Si", "Pt", "Pt", "Pt", "Pt", "Pt", "Pt", "Pt", "Pt", "Si", "Si", "Si", "Si", "Si", "Si", "Si", "Si", "Pt", "Pt", "Pt", "Pt", "Pt", "Pt", "Pt", "Pt", "Si", "Si", "Si", "Si", "Si", "Si", "Si", "Si", "Pt", "Pt", "Pt", "Pt", "Pt", "Pt", "Pt", "Pt", "Si", "Si", "Si", "Si", "Ta", "Ta", "Ta", "Ta", "Ta", "Ta", "Ta", "Ta", "Ta", "Ta", "Ta", "Ta", "Ta", "Ta", "Ta", "Ta", "Ta", "Ta", "Ta", "Ta", "Ta", "Ta", "Ta", "Ta", "Ta", "Ta", "Ta", "Ta", "Ta", "Ta", "Ta", "Ta", "Ta", "Ta", "Ta", "Ta", "Ta", "Ta", "Ta", "Ta"], "positions_angstrom": [[1.821, 2.981, 5.501], [1.821, 9.921, 5.501], [0.982, 6.449, 5.5], [0.982, 13.389, 5.5], [2.788, 5.042, 6.463], [2.788, 11.982, 6.463], [0.016, 1.569, 6.464], [0.016, 8.509, 6.464], [0.04, 4.416, 6.581], [0.04, 11.356, 6.581], [2.764, 0.948, 6.579], [2.764, 7.888, 6.579], [3.812, 2.991, 7.358], [3.812, 9.931, 7.358], [4.593, 6.46, 7.358], [4.593, 13.4, 7.358], [1.74, 4.65, 8.529], [1.74, 11.59, 8.529], [1.061, 1.18, 8.53], [1.061, 8.12, 8.53], [2.769, 6.689, 9.333], [2.769, 13.629, 9.333], [0.032, 3.218, 9.333], [0.032, 10.158, 9.333], [5.563, 6.099, 9.611], [5.55, 13.047, 9.566], [2.849, 2.626, 9.627], [2.841, 9.586, 9.682], [3.815, 4.702, 10.439], [3.766, 11.645, 10.569], [4.607, 1.215, 10.497], [4.625, 8.175, 10.503], [1.873, 6.523, 11.65], [1.844, 13.37, 11.611], [0.944, 2.937, 11.582], [1.222, 9.858, 11.613], [2.794, 1.597, 12.421], [2.836, 8.537, 13.127], [5.635, 5.086, 12.417], [5.577, 11.975, 12.199], [5.634, 0.879, 12.719], [5.693, 7.931, 12.652], [2.736, 4.336, 12.565], [2.703, 11.383, 12.916], [3.767, 6.32, 13.394], [3.673, 13.558, 13.519], [4.698, 3.061, 13.428], [4.8, 10.083, 13.324], [7.228, 15.312, 15.187], [8.314, 12.532, 15.608], [4.432, 15.32, 15.41], [5.58, 12.55, 15.162], [6.635, 9.8, 15.251], [7.721, 7.076, 15.413], [9.397, 9.795, 15.567], [4.965, 7.078, 15.468], [6.166, 18.192, 15.327], [8.952, 18.236, 15.387], [8.068, 16.72, 17.627], [9.191, 13.991, 17.726], [5.276, 16.759, 17.656], [6.394, 13.964, 17.62], [7.474, 11.145, 17.739], [8.606, 8.391, 17.748], [4.683, 11.246, 17.701], [5.811, 8.446, 17.705], [6.95, 5.631, 17.689], [4.147, 5.64, 17.723], [7.218, 15.355, 20.068], [8.339, 12.579, 20.068], [4.417, 15.355, 20.068], [5.538, 12.579, 20.068], [6.658, 9.803, 20.068], [7.778, 7.027, 20.068], [9.459, 9.803, 20.068], [4.977, 7.027, 20.068], [6.098, 18.131, 20.068], [8.899, 18.131, 20.068], [8.059, 16.743, 22.398], [9.179, 13.967, 22.398], [5.258, 16.743, 22.398], [6.378, 13.967, 22.398], [7.498, 11.191, 22.398], [8.619, 8.415, 22.398], [4.697, 11.191, 22.398], [5.818, 8.415, 22.398], [6.938, 5.639, 22.398], [4.137, 5.639, 22.398]]}, "structure_relaxed_by_DFT": {"cell_angstrom": [[5.602, 0.0, 0.0], [0.0, 13.88, 0.0], [0.0, 0.0, 27.898]], "elements": ["Si", "Si", "Si", "Si", "Pt", "Pt", "Pt", "Pt", "Pt", "Pt", "Pt", "Pt", "Si", "Si", "Si", "Si", "Si", "Si", "Si", "Si", "Pt", "Pt", "Pt", "Pt", "Pt", "Pt", "Pt", "Pt", "Si", "Si", "Si", "Si", "Si", "Si", "Si", "Si", "Pt", "Pt", "Pt", "Pt", "Pt", "Pt", "Pt", "Pt", "Si", "Si", "Si", "Si", "Ta", "Ta", "Ta", "Ta", "Ta", "Ta", "Ta", "Ta", "Ta", "Ta", "Ta", "Ta", "Ta", "Ta", "Ta", "Ta", "Ta", "Ta", "Ta", "Ta", "Ta", "Ta", "Ta", "Ta", "Ta", "Ta", "Ta", "Ta", "Ta", "Ta", "Ta", "Ta", "Ta", "Ta", "Ta", "Ta", "Ta", "Ta", "Ta", "Ta"], "positions_angstrom": [[1.821, 2.981, 5.501], [1.821, 9.921, 5.501], [0.982, 6.449, 5.5], [0.982, 13.389, 5.5], [2.788, 5.042, 6.463], [2.788, 11.982, 6.463], [0.016, 1.569, 6.464], [0.016, 8.509, 6.464], [0.04, 4.416, 6.581], [0.04, 11.356, 6.581], [2.764, 0.948, 6.579], [2.764, 7.888, 6.579], [3.812, 2.991, 7.358], [3.812, 9.931, 7.358], [4.593, 6.46, 7.358], [4.593, 13.4, 7.358], [1.74, 4.65, 8.529], [1.74, 11.59, 8.529], [1.061, 1.18, 8.53], [1.061, 8.12, 8.53], [2.769, 6.689, 9.333], [2.769, 13.629, 9.333], [0.032, 3.218, 9.333], [0.032, 10.158, 9.333], [5.56, 6.102, 9.59], [5.548, 13.061, 9.559], [2.845, 2.636, 9.616], [2.84, 9.601, 9.669], [3.825, 4.695, 10.428], [3.785, 11.643, 10.579], [4.596, 1.213, 10.486], [4.606, 8.171, 10.453], [1.841, 6.513, 11.641], [1.859, 13.351, 11.619], [0.934, 2.923, 11.579], [1.229, 9.868, 11.622], [2.795, 1.596, 12.386], [2.791, 8.558, 13.093], [5.605, 5.049, 12.394], [5.607, 11.948, 12.2], [5.63, 0.873, 12.713], [5.652, 7.882, 12.582], [2.726, 4.338, 12.533], [2.755, 11.393, 12.961], [3.761, 6.332, 13.354], [3.653, 13.588, 13.538], [4.672, 3.041, 13.407], [4.801, 10.036, 13.293], [7.246, 15.33, 15.178], [8.3, 12.553, 15.604], [4.455, 15.331, 15.408], [5.597, 12.541, 15.09], [6.632, 9.772, 15.239], [7.732, 7.052, 15.385], [9.406, 9.787, 15.552], [4.981, 7.083, 15.435], [6.174, 18.203, 15.293], [8.95, 18.229, 15.347], [8.078, 16.727, 17.609], [9.193, 14.005, 17.72], [5.292, 16.764, 17.637], [6.395, 13.977, 17.574], [7.478, 11.146, 17.707], [8.609, 8.382, 17.718], [4.693, 11.245, 17.67], [5.81, 8.439, 17.678], [6.952, 5.621, 17.656], [4.15, 5.634, 17.695], [7.222, 15.357, 19.984], [8.343, 12.581, 19.984], [4.421, 15.357, 19.984], [5.542, 12.581, 19.984], [6.662, 9.805, 19.984], [7.782, 7.029, 19.984], [9.463, 9.805, 19.984], [4.981, 7.029, 19.984], [6.102, 18.133, 19.984], [8.903, 18.133, 19.984], [8.063, 16.745, 22.314], [9.183, 13.969, 22.314], [5.262, 16.745, 22.314], [6.382, 13.969, 22.314], [7.502, 11.193, 22.314], [8.623, 8.417, 22.314], [4.701, 11.193, 22.314], [5.822, 8.417, 22.314], [6.942, 5.641, 22.314], [4.141, 5.641, 22.314]]}, "notes_on_the_results": {"warnings": ["The ceramic itself would cleave for less than the work of adhesion, at 3.01 J/m².", "By PET-MAD's energies of known phases, these two would react, by 0.37 eV an atom. This is their contact before any new phase has grown."]}, "run_times": ["search of a film's placings with PET-MAD (88 atoms): 52 s on 16 vCPUs (Intel Xeon).", "r²SCAN+rVV10 relaxation of a slab, 5 runs (40 to 88 atoms): 53 to 548 s each on 16 vCPUs (Intel Xeon)."]}